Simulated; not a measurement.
{"formula": "Cs3BiBr6", "space_group": "P4_2/m", "property": "Bader charges", "method": {"name": "r²SCAN+rVV10, with Bader's analysis of the density", "program": "our DFT code", "known_error": "In our tests on over 100 crystals, our DFT code's and VASP's mean charges of an element differed by 0.01 e in the median, and by about 0.3 e at most, in perchlorates, where our DFT code's match a calculation with all the electrons."}, "notes": ["A Bader charge is not an oxidation state: in a salt it's usually smaller, and in an alloy it also counts how the atoms share the space.", "Our own script averages the atoms' charges, and gives any maximum of the density on a bond between two like atoms of a non-metal or metalloid to those atoms.", "The values leave out spin–orbit coupling.", "The remaining notes are on the crystal's structure and ground state.", "Without spin–orbit coupling, the gap in r²SCAN+rVV10 of a compound of Pb, Bi or Po can be far wider than the real one, as it is in PbTe and Bi₂Te₃.", "With spin–orbit coupling a gap in r²SCAN+rVV10 is usually too narrow, so it needn't be nearer the real one than the gap without."], "structure": {"cell": {"a": 9.798, "c": 8}, "sites": [["Cs", "2a", 0, 0, 0], ["Cs", "4j", 0.4078, 0.2344, 0], ["Bi", "2c", 0, 0.5, 0], ["Br", "4j", 0.2804, 0.5782, 0], ["Br", "8k", 0.068, 0.3024, 0.2514]], "relaxed_in": "r²SCAN+rVV10", "starting_structure": "a calculated one from the Open Quantum Materials Database"}, "values": {"mean_charges_e": {"Cs": 0.85, "Bi": 1.52, "Br": -0.68}, "mean_basin_volumes_Å3": {"Cs": 38.2, "Bi": 21.6, "Br": 40.7}}, "ground_state": {"method": "r²SCAN+rVV10", "program": "our DFT code", "energy_above_hull_meV_per_atom": 0, "magnetic_order": "none"}, "run_times": {"this_property": ["Our DFT code, r²SCAN+rVV10 single point with Bader charges (20 atoms, 54 k-points): 18 s on 16 vCPUs (Intel Xeon)."]}}